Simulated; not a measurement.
{"formula": "Ni2FeGeO6", "space_group": "P1", "property": "effective masses", "method": {"name": "r²SCAN+U without spin–orbit coupling or phonons, as the bare bands' conductivity masses, averaged over each edge's carriers at 300 K", "program": "The DFT code and BoltzTraP2 26.3.1"}, "notes": ["A carrier's mass is the harmonic mean over directions.", "The distance to the next band is the least at one k-point, among the states within 0.1 eV of the edge.", "The moments are held in their order, which a real crystal may have lost at 300 K. Another order, even of nearly the same energy, can halve or double a heavy mass.", "Values are capped at 50 mₑ. A heavier mass is only rough, and the interpolation's noise can make it far too light.", "These masses can depend strongly on the U, and with the same U two codes differed by a quarter in one of our tests. Real carriers in such a crystal may hop as small polarons, which are left out.", "The remaining notes are on the crystal's structure and ground state.", "In our tests on oxides, the gap in r²SCAN with a U missed measured ones by 0.5 eV on average, and was about as often too wide as too narrow.", "r²SCAN+U can choose the wrong magnetic order, or give one to a crystal that really has none."], "caution": "Some of these results are doubtful; see the notes after them.", "values": {"electron_mass_mₑ": 3.4, "electron_masses_by_direction_mₑ": {"at 2° from c": 1.4, "along a": 7.7, "normal to the ac plane": "over 50"}, "electron_density_of_states_mass_mₑ": 6.5, "effective_density_of_conduction_states_at_300_K_per_cm3": 4.2e+20, "distance_to_the_next_conduction_band_of_its_spin_eV": 1.38, "hole_mass_mₑ": 4.7, "hole_masses_by_direction_mₑ": {"at 2° from the normal to the ac plane": 2.4, "at 19° from c": 7.0, "at 19° from a": 15}, "hole_density_of_states_mass_mₑ": 6.6, "effective_density_of_valence_states_at_300_K_per_cm3": 4.3e+20, "distance_to_the_next_valence_band_of_its_spin_eV": 0.15}, "structure": {"cell": {"a": 4.903, "b": 4.94, "c": 5.297, "alpha": 62.76, "beta": 89.77, "gamma": 61.31}, "sites": [["Ni", "1a", 0, 0, 0], ["Ni", "1a", 0.4908, 0.0209, 0.4693], ["Fe", "1a", 0.2074, 0.5914, 0.6063], ["Ge", "1a", 0.6923, 0.6103, 0.0765], ["O", "1a", 0.0664, 0.1421, 0.2629], ["O", "1a", 0.2937, 0.1032, 0.7978], ["O", "1a", 0.4214, 0.5109, 0.2845], ["O", "1a", 0.5954, 0.512, 0.7916], ["O", "1a", 0.798, 0.797, 0.2692], ["O", "1a", 0.9008, 0.8094, 0.7978]], "relaxed_in": "r²SCAN+U (U = 2.4 eV on Ni and 2.5 eV on Fe)", "starting_structure": "a calculated one from the Alexandria database"}, "ground_state": {"method": "r²SCAN+U", "program": "dft", "energy_above_hull_meV_per_atom": 69, "magnetic_order": "antiferromagnetic"}, "notes_on_the_results": {"notes": ["Electrons: 1.38 mₑ at 2° from c, 7.65 along a and 56 normal to the ac plane, with a harmonic mean of 3.43. Their density-of-states mass, with all bands and valleys, is 6.54 mₑ. At the edge's own wavevector, the next band of its spin lies 1.57 eV higher. Among the states within 0.1 eV of the edge, that vertical distance falls to about 1.38 eV.", "The gap of these bands, 0.68 eV, is well under HSE06's, 2.05, but HSE06 can overstate the gaps of such compounds, so either may be the nearer.", "The magnetic cell is twice as large as the crystal's primitive cell. That folds the bands, so the next band can be the same one, brought from another wavevector."], "on_the_method": {"known_error": "We have no test on magnets or on bands as narrow as its electrons' and holes', whose masses depend strongly on the functional and the U, and whose real carriers often hop as small polarons."}}, "run_times": {"this_property": ["r²SCAN+U single point with band energies, 6 runs (20 atoms, 200 k-points, spin-polarised): from 43 s (bands at 2 k-points) to 91 s (bands at 292 k-points) on 16 vCPUs (AMD EPYC), summing to 7.7 min.", "BoltzTraP2, band interpolation and Boltzmann transport (20 atoms, 8 bands, 666 irreducible k-points): 13 s on 4 vCPUs (AMD EPYC).", "Together these used 2.1 vCPU-hours."]}}